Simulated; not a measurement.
{"formula": "Ce5ThS6", "space_group": "C2/m", "property": "magnetic ground state among collinear orders", "method": {"name": "r²SCAN", "program": "dft", "known_error": "On compounds of Ce, Yb and the actinides in our tests, it told rightly whether a magnet has a net moment or is an antiferromagnet in 29 of 41, and gave moments to 30 of 43 that have no magnetic order. Its competing phases and elements may have used any of our builds. Put on one zero, their energies agreed within 0.13 meV per atom in nine of ten, but about one magnetic run in fifty ended in another state."}, "notes": ["The moments are spins alone, and a site's is that within a sphere whose radius is about 0.4 of its atom's shortest bond.", "A label such as Ce1 counts that element's sites, in the structure's order.", "The values with spin–orbit coupling rest on a further run, with no atom moved and the spins started along c. All the others leave it out. A small change in Ce's spin doesn't show that the coupling matters little.", "r²SCAN leaves the 4f electron of trivalent Ce at the Fermi level, which can make an insulator a metal. A partly filled 4f shell has several states in r²SCAN, and a calculation can end in one that is up to 0.1 eV per atom above the lowest.", "r²SCAN can give a metal moments that are too large, or that the real one lacks, and can choose the wrong order.", "The moment on Ce is the spin alone, without the orbital moment, which opposes the spin and is usually larger."], "caution": "Some of these results are doubtful; see the notes after them.", "structure": {"cell": {"a": 7.073, "b": 12.27, "c": 7.082, "beta": 109.41}, "sites": [["Ce", "2a", 0, 0, 0], ["Ce", "4g", 0, 0.3321, 0], ["Ce", "4h", 0, 0.1668, 0.5], ["Th", "2d", 0, 0.5, 0.5], ["S", "4i", 0.253, 0, 0.7502], ["S", "8j", 0.2511, 0.1654, 0.2514]], "relaxed_in": "r²SCAN", "starting_structure": "a calculated one from the Alexandria database"}, "values": {"magnetic_order": "antiferromagnetic", "kind_of_order_is_decided_in_this_method": false, "net_moment_μB_per_formula_unit": 0.0, "site_moments_μB": {"Ce1": [1.0, -1.0], "Ce2": [1.0, -1.0], "Ce3": [0.99, -0.99]}, "with_spin_orbit": {"sizes_of_spin_moments_μB": {"Ce": 0.97}}, "without_it_on_the_same_k_points": {"sizes_of_spin_moments_μB": {"Ce": 0.99}}, "list_of_orders": [{"order": "the ground state's order (spins opposed in half of the Ce2–Ce2 pairs at 4.05 Å, half of the Ce3–Ce3 pairs at 4.06 Å, 2/3 of the Ce1–Ce2 pairs at 4.07 Å, 3/4 of the Ce2–Ce3 pairs at 4.09 Å, all of the Ce3–Ce3 pairs at 4.10 Å, none of the Ce2–Ce3 pairs at 5.77 Å, none of the Ce1–Ce3 pairs at 5.78 Å and none of the Ce2–Ce3 pairs at 5.80 Å)", "energy_meV_per_magnetic_atom": -10.4}, {"order": "spins opposed in half of the Ce2–Ce2 pairs at 4.05 Å, half of the Ce3–Ce3 pairs at 4.06 Å, 1/3 of the Ce1–Ce2 pairs at 4.07 Å, 3/4 of the Ce2–Ce3 pairs at 4.09 Å, none of the Ce3–Ce3 pairs at 4.10 Å, half of the Ce2–Ce3 pairs at 5.77 Å, half of the Ce1–Ce3 pairs at 5.78 Å and half of the Ce2–Ce3 pairs at 5.80 Å", "energy_meV_per_magnetic_atom": -10.3}, {"order": "spins opposed in none of the Ce2–Ce2 pairs at 4.05 Å, none of the Ce3–Ce3 pairs at 4.06 Å, all of the Ce1–Ce2 pairs at 4.07 Å, half of the Ce2–Ce3 pairs at 4.09 Å, none of the Ce3–Ce3 pairs at 4.10 Å, half of the Ce2–Ce3 pairs at 5.77 Å, half of the Ce1–Ce3 pairs at 5.78 Å and half of the Ce2–Ce3 pairs at 5.80 Å", "energy_meV_per_magnetic_atom": -10.0}, {"order": "spins opposed in half of the Ce2–Ce2 pairs at 4.05 Å, half of the Ce3–Ce3 pairs at 4.06 Å, 2/3 of the Ce1–Ce2 pairs at 4.07 Å, 1/4 of the Ce2–Ce3 pairs at 4.09 Å, all of the Ce3–Ce3 pairs at 4.10 Å, all of the Ce2–Ce3 pairs at 5.77 Å, all of the Ce1–Ce3 pairs at 5.78 Å and all of the Ce2–Ce3 pairs at 5.80 Å", "energy_meV_per_magnetic_atom": -9.5}, {"order": "spins opposed in none of the Ce2–Ce2 pairs at 4.05 Å, none of the Ce3–Ce3 pairs at 4.06 Å, none of the Ce1–Ce2 pairs at 4.07 Å, all of the Ce2–Ce3 pairs at 4.09 Å, none of the Ce3–Ce3 pairs at 4.10 Å, all of the Ce2–Ce3 pairs at 5.77 Å, all of the Ce1–Ce3 pairs at 5.78 Å and all of the Ce2–Ce3 pairs at 5.80 Å", "energy_meV_per_magnetic_atom": 0}]}, "ground_state": {"method": "r²SCAN", "program": "dft", "energy_above_hull_meV_per_atom": 6}, "notes_on_the_results": {"notes": ["By their coarse meshes of k-points, the list's energies can be several meV off.", "The magnetic order is undecided, since the lowest states are too close to rank with confidence. One of them has a net moment of 3.4 μB per formula unit, and the values are for another. Spins are opposed in half of the Ce2–Ce2 pairs at 4.07 Å and in all of the Ce1–Ce2 pairs at 4.07 Å. The spins form alternating (111) layers, 1.3 Å apart. The pairs that S bridges at over 140° are Ce–S–Ce at 5.78 Å (179°), all parallel.", "This is the lowest state found from 31 collinear starts. The list's distances and energies, per Ce, are from rougher runs with fewer k-points, on the structure relaxed from parallel spins. With the two compared states relaxed and with the full k-points, this state lies 4.4 meV per Ce below the state that parallel spins led to. Some spins of a parallel start turned over by themselves, so there is no relaxed parallel state to compare with. One of the rougher runs did end with its spins parallel, at −3.2 on the list's scale. The list leaves out further states, from −9.8 up."]}}